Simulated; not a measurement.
{"formula": "Sr2OIBr", "space_group": "C2/m", "property": "relaxed structure and formation energy", "method": {"name": "r²SCAN+rVV10", "program": "dft"}, "notes": ["A learned potential took the relaxation's first steps, and DFT finished it. No distortion of lower symmetry was looked for, except any that an order of spins or orbitals brings, so the crystal may be unstable against one.", "The values with spin–orbit coupling rest on a further run, with no atom moved. All the others leave it out.", "The hull is built from a list of measured and predicted phases of these elements, in the same method. Most of those were relaxed by a learned potential and then loosely by DFT, which in a few left the potential's cell as it was.", "A label such as Sr1 counts that element's sites, in the structure's order.", "Our list of phases has no other structure of this formula, so none was compared.", "The gap in r²SCAN+rVV10 is typically 20 to 30% too narrow, by our tests."], "structure": {"cell": {"a": 15.632, "b": 4.377, "c": 9.55, "beta": 98.28}, "sites": [["Sr", "4i", 0.1586, 0, 0.4557], ["Sr", "4i", 0.3379, 0, 0.2078], ["O", "4i", 0.3092, 0, 0.4325], ["I", "4i", 0.3265, 0, 0.8494], ["Br", "4i", 0.0318, 0, 0.7162]], "relaxed_in": "r²SCAN+rVV10", "before_relaxation": {"source": "a calculated one from the Alexandria database", "space_group": "C2/m", "cell": {"a": 15.986, "b": 4.442, "c": 9.779, "beta": 99.31}, "sites": [["Sr", "4i", 0.1598, 0, 0.4553], ["Sr", "4i", 0.3366, 0, 0.213], ["O", "4i", 0.308, 0, 0.4341], ["I", "4i", 0.3241, 0, 0.8545], ["Br", "4i", 0.0341, 0, 0.7128]]}}, "values": {"formation_energy_eV_per_atom": -2.526, "energy_above_hull_meV_per_atom": 45, "cohesive_energy_eV_per_atom": 4.46, "band_gap_eV": 4.0, "gap_is_direct": false, "least_direct_gap_eV": 4.03, "density_g_per_cm3": 4.09, "volume_Å3_per_atom": 32.33, "magnetic_order": "none", "formation_energy_with_spin_orbit_eV_per_atom": -2.519, "band_gap_with_spin_orbit_eV": 3.99, "least_direct_gap_with_spin_orbit_eV": 3.99, "dimensions_of_bonding": 3, "is_polar": false, "nearest_neighbours_Å": {"Sr–O": 2.26, "Sr–Br": 3.01, "Sr–I": 3.36}, "neighbours": {"Sr1": "3 O (1 at 2.40 and 2 at 2.46 Å), 2 Br at 3.19 and 3.40 Å, 2 Sr at 3.60 Å and 2 I at 3.68 Å [1 more I at 4.26 Å]", "Sr2": "1 O at 2.26 Å, 2 Br at 3.01 Å and 3 I (2 at 3.36 and 1 at 3.40 Å) [SrOBr₂I₃ octahedron, angles 81 to 100°]", "O": "4 Sr (1 at 2.26, 1 at 2.40 and 2 at 2.46 Å)", "I": "5 Sr (2 at 3.36, 1 at 3.40 and 2 at 3.68 Å)", "Br": "4 Sr (2 at 3.01, 1 at 3.19 and 1 at 3.40 Å)"}, "lowest_mixture_of_other_formulas": [{"formula": "Sr2OI2", "space_group": "Ibam", "share_of_atoms": 0.5, "formation_energy_eV_per_atom": -2.426, "structure_is_from": "the Materials Project"}, {"formula": "Sr4OBr6", "space_group": "P6_3mc", "share_of_atoms": 0.367, "formation_energy_eV_per_atom": -2.597, "structure_is_from": "the Materials Project"}, {"formula": "SrO", "space_group": "Fm-3m", "share_of_atoms": 0.133, "formation_energy_eV_per_atom": -3.043, "structure_is_from": "the Materials Project"}], "energy_above_that_mixture_meV_per_atom": 45}, "notes_on_the_results": {"notes": ["Through its 3 O, 2 I and 2 Br, Sr1 shares a face with 1 Sr, edges with 7 Sr, and corners with 6 Sr. Through its 1 O, 3 I and 2 Br, Sr2 shares a face with 1 Sr, edges with 6 Sr, and corners with 6 Sr (Sr–Br/I–Sr 113 to 143°).", "The formation energy is relative to fcc Sr (ferromagnetic in r²SCAN+rVV10, unlike the real metal; the moments lower that metal by about 8 meV per Sr atom), O₂ molecules, solid I₂ and solid Br₂.", "No moments survive from a start with parallel spins.", "The band gap is indirect, from a point near k = (0.69, 0.32, −0.42) to Γ. The least direct gap lies at Γ. Here k is in the reciprocal axes of the conventional cell."], "on_the_method": {"known_error": "On compounds with a large volume per atom in our tests, it missed measured formation enthalpies by 0.06 eV per atom and volumes by 1.7% on average. Its competing phases and elements may have used any of our builds. Put on one zero, their energies agreed within 0.13 meV per atom in nine of ten, but about one magnetic run in fifty ended in another state."}}, "run_times": {"relaxation_and_ground_state": ["The learned potential PET-MAD, first guess at the structure, which DFT may not use (10 atoms): 12 s on 4 vCPUs (AMD EPYC).", "r²SCAN+rVV10 single point, 2 runs (10 atoms): 11 s (25 k-points) and 16 s (36 k-points, spin-polarised) on 4 vCPUs (Intel Xeon).", "r²SCAN+rVV10 single point (10 atoms, 120 k-points): 9 s on 16 vCPUs (Intel Xeon).", "r²SCAN+rVV10 relaxation (10 atoms, 36 k-points, 6 steps): 7 s on 16 vCPUs (AMD EPYC).", "r²SCAN+rVV10 single point with band energies (10 atoms, 36 k-points, bands at 86 k-points): 7 s on 16 vCPUs (AMD EPYC).", "r²SCAN+rVV10 single point with band energies (10 atoms, 36 k-points, bands at 20 k-points): 18 s on 4 vCPUs (Intel Xeon).", "r²SCAN+rVV10+SOC single point with band energies (10 atoms, 25 k-points, bands at 12 k-points): 8 s on 16 vCPUs (AMD EPYC).", "Together these used 12 vCPU-minutes."]}}